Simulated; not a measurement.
{"formula": "Ni31Si12", "space_group": "P321", "property": "the elastic constants, and the bulk, shear and Young's moduli", "method": {"name": "small strains, starting from the crystal as relaxed in r²SCAN", "program": "our DFT code", "run_in": "r²SCAN", "as_run": ["Our DFT code strained the relaxed crystal, in r²SCAN."], "in_general": "The cell is strained slightly along each independent direction, its atoms are relaxed, and the elastic constants are read from the stresses, in the ground state's own method and magnetic order. The moduli are Hill's means for a dense polycrystal at 0 K. They say how a perfect crystal gives at first, and nothing of when it yields or breaks. Our DFT code, VASP or ABINIT gives the forces and stresses, and our own scripts fit the constants to them. Outside our DFT code they also relax the atoms, and they correct VASP's stress for its cutoff."}, "notes": ["Our DFT code strained the relaxed crystal, in r²SCAN."], "values": {"bulk_modulus_in_GPa": 223, "shear_modulus_in_GPa": 76, "Young's_modulus_in_GPa": 204}, "structure": {"cell": {"a": 6.596, "c": 12.156}, "sites": [["Ni", "1a", 0, 0, 0], ["Ni", "2c", 0, 0, 0.4028], ["Ni", "2d", "1/3", "2/3", 0.0669], ["Ni", "2d", "1/3", "2/3", 0.573], ["Ni", "6g", 0.0335, 0.3577, 0.1949], ["Ni", "6g", 0.0364, 0.7022, 0.6979], ["Ni", "6g", 0.0604, 0.6921, 0.9036], ["Ni", "6g", 0.0792, 0.4127, 0.4047], ["Si", "2c", 0, 0, 0.207], ["Si", "2d", "1/3", "2/3", 0.2734], ["Si", "2d", "1/3", "2/3", 0.7748], ["Si", "3e", 0.3509, 0, 0], ["Si", "3f", 0.682, 0, 0.5]], "relaxed_in": "r²SCAN", "starting_structure": "a measured one from the Crystallography Open Database"}, "notes_on_the_results": {"notes": ["Elastic constants in GPa (atoms relaxed under strains of about 2%, x along a and y in the plane of a and b): C₁₁ = 340, C₁₂ = 182, C₁₃ = 158, C₃₃ = 333, C₄₄ = 65.8, C₁₄ = −2.0.", "A polycrystal, by Hill's mean: bulk modulus 223 GPa, shear modulus 75.7 GPa, Young's modulus 204 GPa, Poisson's ratio 0.35."]}, "run_times": {"this_calculation": ["Our DFT code, r²SCAN relaxation in a fixed cell for the elastic constants, 4 runs (43 atoms, 500 k-points): from 38 min to 81 min (both of those: 5 steps) on 16 vCPUs, summing to 4.0 h."]}}